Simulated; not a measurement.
{"formula": "CsRbSiS3", "space_group": "C2/m", "property": "relaxed structure and formation energy", "method": {"name": "r²SCAN+rVV10", "program": "dft"}, "notes": ["A learned potential took the relaxation's first steps, and DFT finished it. No distortion of lower symmetry was looked for, except any that an order of spins or orbitals brings, so the crystal may be unstable against one.", "The hull is built from a list of measured and predicted phases of these elements, in the same method. Most of those were relaxed by a learned potential and then loosely by DFT, which in a few left the potential's cell as it was.", "A label such as S1 counts that element's sites, in the structure's order.", "The formation energy is relative to bcc Cs, bcc Rb, diamond Si and orthorhombic S₈.", "Our list of phases has no other structure of this formula, so none was compared.", "The gap in r²SCAN+rVV10 is typically 20 to 30% too narrow, by our tests."], "structure": {"cell": {"a": 13.468, "b": 6.971, "c": 9.78, "beta": 126.68}, "sites": [["Cs", "4i", 0.2013, 0, 0.815], ["Rb", "4i", 0.4213, 0, 0.6439], ["Si", "4i", 0.1171, 0, 0.1807], ["S", "4g", 0, 0.2315, 0], ["S", "4i", 0.1148, 0, 0.3903], ["S", "4i", 0.2912, 0, 0.2336]], "relaxed_in": "r²SCAN+rVV10", "before_relaxation": {"source": "a calculated one, made by putting other elements into a structure from the Materials Project or the Crystallography Open Database and relaxing it with the learned potential PET-OMat", "space_group": "C2/m", "cell": {"a": 13.847, "b": 7.116, "c": 10.08, "beta": 127.29}, "sites": [["Cs", "4i", 0.1985, 0, 0.815], ["Rb", "4i", 0.4183, 0, 0.6375], ["Si", "4i", 0.1157, 0, 0.1772], ["S", "4g", 0, 0.228, 0], ["S", "4i", 0.1139, 0, 0.3825], ["S", "4i", 0.2871, 0, 0.2304]]}}, "values": {"formation_energy_eV_per_atom": -1.34, "energy_above_hull_meV_per_atom": 0, "cohesive_energy_eV_per_atom": 3.95, "band_gap_eV": 3.31, "gap_is_direct": true, "least_direct_gap_eV": 3.31, "density_g_per_cm3": 3.09, "volume_Å3_per_atom": 30.68, "magnetic_order": "none", "dimensions_of_bonding": 3, "is_polar": false, "nearest_neighbours_Å": {"Si–S": 2.07, "Rb–S": 3.28, "Cs–S": 3.46}, "neighbours": {"Cs": "7 S at 3.46 to 3.78 Å [2 more S at 4.37 Å]", "Rb": "7 S at 3.28 to 3.51 Å", "Si": "4 S (1 at 2.07, 1 at 2.08 and 2 at 2.21 Å) [SiS₄ tetrahedron, angles 94 to 116°]", "S1": "2 Si at 2.21 Å (86° apart), 2 Rb at 3.51 Å and 2 Cs at 3.78 Å", "S2": "1 Si at 2.07 Å, 3 Rb (1 at 3.31 and 2 at 3.51 Å) and 2 Cs at 3.46 and 3.58 Å", "S3": "1 Si at 2.08 Å, 2 Rb at 3.28 and 3.30 Å and 3 Cs (1 at 3.51 and 2 at 3.53 Å)"}, "shortest_distances_of_other_pairs_Å": {"Si–Si": 3.02, "Rb–Si": 3.89}, "lowest_mixture_of_other_formulas": [{"formula": "Cs2SiS3", "space_group": "C2/m", "share_of_atoms": 0.5, "formation_energy_eV_per_atom": -1.355, "structure_is_from": "the Materials Project"}, {"formula": "Rb2SiS3", "space_group": "C2/m", "share_of_atoms": 0.5, "formation_energy_eV_per_atom": -1.32, "structure_is_from": "the Materials Project"}], "energy_above_that_mixture_meV_per_atom": -2}, "notes_on_the_results": {"notes": ["Through its 4 S, Si shares an edge with 1 Si. That count leaves out Cs and Rb.", "The relaxed crystal is itself among the listed phases, one from OQMD.", "No moments survive from a start with parallel spins.", "The band gap is direct, at the zone-boundary point k = (1, 0, −0.5). The valence bands are as high at Γ, to within 0.01 eV. Here k is in the reciprocal axes of the conventional cell."], "on_the_method": {"known_error": "On compounds with a large volume per atom in our tests, it missed measured formation enthalpies by 0.06 eV per atom and volumes by 1.7% on average. Its competing phases and elements may have used any of our builds. Put on one zero, their energies agreed within 0.13 meV per atom in nine of ten, but about one magnetic run in fifty ended in another state."}}, "run_times": {"relaxation_and_ground_state": ["The learned potential PET-MAD, first guess at the structure, which DFT may not use (12 atoms): 10 s on 4 vCPUs (AMD EPYC).", "r²SCAN+rVV10 single point (12 atoms, 30 k-points, spin-polarised): 20 s on 4 vCPUs (Intel Xeon).", "r²SCAN+rVV10 single point (12 atoms, 108 k-points): 5 s on 16 vCPUs (AMD EPYC).", "r²SCAN+rVV10 relaxation (12 atoms, 30 k-points, 6 steps): 10 s on 16 vCPUs (Intel Xeon).", "r²SCAN+rVV10 single point with band energies, 2 runs (12 atoms, 36 k-points): 4 s (bands at 21 k-points) and 6 s (bands at 62 k-points) on 16 vCPUs (AMD EPYC).", "Together these used 8.7 vCPU-minutes."]}}